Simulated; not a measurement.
{"property": "adsorption energy", "adsorbate": "CoCp(CO)2", "adsorbate_name": "dicarbonyl(cyclopentadienyl)cobalt", "adsorbate_formula": "C7H5CoO2", "surface": "bare Cu₂O(111)", "series": ["Adsorption of CoCp(CO)2 on bare oxides, changing the oxide"], "definition": "The energy of the slab with one adsorbate, less those of the relaxed clean slab and the free adsorbate, so that a negative one means binding. It has no zero-point, thermal or spin–orbit term.", "method": "Plane-wave PAW DFT, with a dipole correction and Gaussian smearing of 0.01 eV, extrapolated to none. r²SCAN+rVV10 relaxed the slabs at a cutoff of 570 eV with the Γ point. rev-vdW-DF2, RPBE-D3, HSE06-D3 and ωB97M-V are self-consistent single points on those structures, at 510 eV (570 for ωB97M-V). D3 is the dftd3 library's, with zero damping for RPBE and Becke–Johnson damping for HSE06. The free adsorbate is in a box, at Γ, relaxed from a conformer that the learned potential OrbMol chose. The DFT code's cutoffs are the middle of a smooth edge, and its single points have its search for lower electronic states. The slab's runs have no spin, and that with the adsorbate was tested for a magnetic state.", "slab": "The slab was cut from the bulk crystal, with 4 trilayers, of which the lowest 2 are held. Its back is bare and relaxed. Its cell has 32 O and 64 Cu, and one adsorbate on one side, which is 0.81 per nm².", "search": "The learned potential PET-MAD with D3 and another learned potential proposed poses from 240 starts and 48 further moves. DFT took a few steps in 14 trials, and went on to relax 2. The search was for the whole molecule, and didn't look for its reactions, whose products may lie much lower. A further search with PET-MAD, from 80 more starts, let the molecule's ligands slip on its metal, and DFT's trials include its best whole poses. Starts were put in contact, so a barrier may lie between the gas and a structure here.", "known_errors": "Against 25 measured energies of small molecules on bare MgO, TiO₂ and ZnO, r²SCAN+rVV10 passed our check. It missed them by 0.12 eV on average (20% of their mean), always binding too strongly, and changes between like cases by 0.08 eV (23%). The other methods' errors in the energies were 9% in rev-vdW-DF2, 17% in RPBE-D3, 24% in HSE06-D3 and 19% in ωB97M-V. None of those adsorbates had Co, so this case counts as unchecked. In 76 adsorptions of molecules on silicon and, less often, its oxide and nitride, mostly weak ones, the mean differences from our values corrected to CCSD(T) were 8% (0.05 eV) for r²SCAN+rVV10, 10% for rev-vdW-DF2, 12% for ωB97M-V, 15% for RPBE-D3 and 17% for HSE06-D3. In 70 random cases, two searches that were at least as thorough as this one differed by over 0.05 eV in five (by up to 1.2 eV, or about 50%), and in a sixth only one of them found a minimum with the molecule whole. So a lower structure is missed in a few per cent or more. In 25 cases, 1.3 to 2 times the area moved the energy by 0.02 eV on average (1%), and 0.19 at most. In 27 cases on nine crystalline faces, a slab half as thick again moved it by 0.01 eV on average (1%) and 0.08 at most, but on rutile TiO₂(110) the thickness moved it by up to 0.3 eV (12%).", "notes": ["This is the stoichiometric face, whose singly bonded Cu have sunk sideways, 1.6 Å from their sites, and move easily. A face without them may be more stable, and wasn't tried.", "The energies here count from a higher, metastable form."], "adsorption_energy_eV": {"r²SCAN+rVV10": -1.85, "rev-vdW-DF2": -1.41, "RPBE-D3": -1.45, "HSE06-D3": -1.84, "ωB97M-V": -1.61}, "agreement": "The 5 functionals agree on the sign. They span 0.44 eV, or 24% of r²SCAN+rVV10's value.", "in_r²SCAN+rVV10": {"geometry": {"about": "A bond here is a distance within 0.4 Å of the sum of two covalent radii, or 0.3 Å with H.", "binding": "1 of its O is bonded to 1 Cu of the surface; 1 of its C is bonded to 1 Cu and 1 O of the surface; its Co is bonded to 3 Cu of the surface; 1 of its C is bonded to 1 Cu of the surface. Within the slab 1 Cu–O bond opened.", "bonds_to_the_surface": {"adsorbate O (which had bonds to 1 C) to surface Cu (which had bonds to 1 O)": {"ang": [1.84], "bond_index_ICOBI": [0.31]}, "adsorbate C (which had bonds to 1 Co and 1 O) to surface O (which had bonds to 3 Cu)": {"ang": [1.31], "bond_index_ICOBI": [1.23]}, "adsorbate Co (which had bonds to 7 C) to surface Cu (which had bonds to 2 O)": {"ang": [2.55, 2.85], "bond_index_ICOBI": [0.18, 0.09]}, "adsorbate Co (which had bonds to 7 C) to surface Cu (which had bonds to 1 O)": {"ang": [2.56], "bond_index_ICOBI": [0.2]}, "adsorbate C (which had bonds to 2 C, 1 H and 1 Co) to surface Cu (which had bonds to 1 O)": {"ang": [2.21], "bond_index_ICOBI": [0.2]}, "adsorbate C (which had bonds to 1 Co and 1 O) to surface Cu (which had bonds to 2 O)": {"ang": [2.45], "bond_index_ICOBI": [0.09]}}, "height_of_its_lowest_C_over_the_outermost_O_ang": 0.66, "its_most_changed_bonds_free_and_adsorbed_ang": {"Co–C": [[1.714, 1.891], [2.052, 2.094], [2.092, 2.132], [2.087, 2.112]], "C–O": [[1.15, 1.289], [1.15, 1.148]], "C–C": [[1.405, 1.429], [1.441, 1.425], [1.423, 1.418], [1.415, 1.42]]}, "angles_free_and_adsorbed_deg": {"at its bonded C": [[179.8], [122.9]]}, "largest_move_in_the_slab_but_for_H_ang": {"Cu": 2.24}, "shortest_distance_to_its_periodic_images_ang": 6.36}, "parts_of_the_energy_eV": {"straining_the_slab": 3.01, "straining_the_adsorbate": 2.43, "between_its_periodic_images_without_the_slab": -0.01, "joining_the_two_in_those_shapes": -7.28}, "rVV10's_term_within_the_whole_eV": -0.67, "bader_charges_e": {"net_on_the_adsorbate's_atoms": 0.33, "at_its_closest_bonds_before_and_after": {"adsorbate O (which had bonds to 1 C)": [-1.19, -1.23], "surface O (which had bonds to 3 Cu)": [-1.08, -1.21], "adsorbate C (which had bonds to 2 C, 1 H and 1 Co)": [-0.1, -0.19], "surface Cu (which had bonds to 1 O)": [0.32, 0.63]}}, "dipole_of_the_free_adsorbate_debye": 3.1, "shift_of_the_vacuum_level_on_adsorption_eV": -0.82, "other_relaxed_structures": [{"binding": "Its Co is bonded to 1 Cu of the surface; 1 of its C is bonded to 1 Cu of the surface.", "closest_bonds": ["adsorbate Co (which had bonds to 7 C) to surface Cu (which had bonds to 1 O), 2.45 Å", "adsorbate C (which had bonds to 1 Co and 1 O) to surface Cu (which had bonds to 1 O), 2.00 Å"], "energy_from_the_same_zero_eV": -1.68}], "structure": {"about": "In Å, from the slab's nearest atom, with z along the outward normal.", "cell_ang": [[11.965, 0.0, 0.0], [-5.982, 10.362, 0.0], [0.0, 0.0, 30.0]], "adsorbate": ["Co 2.60 -0.24 0.93", "C 1.94 0.92 2.51", "C 3.16 0.29 2.86", "C 4.17 0.74 1.95", "C 3.57 1.65 1.04", "C 2.18 1.75 1.39", "H 0.98 0.77 3.00", "H 3.30 -0.43 3.65", "H 5.20 0.41 1.92", "H 4.11 2.38 0.42", "H 1.44 2.37 0.90", "C 3.22 -1.85 1.06", "O 3.62 -2.90 1.31", "C 0.92 -0.87 0.35", "O 0.58 -2.12 0.39"], "nearest_atoms_of_the_slab": ["O 0.00 0.00 0.00", "Cu 0.72 -3.02 -1.22", "Cu 3.77 0.90 -1.03", "Cu 1.35 0.77 -1.41", "O 1.15 2.71 -1.54", "Cu 2.66 -1.26 -1.40", "Cu -1.41 -0.89 -0.84", "O 6.51 -0.07 -0.33", "O 3.83 4.93 -0.53", "Cu 5.32 4.21 -1.24", "Cu 2.49 3.93 -1.21", "O 4.15 -2.53 -1.57", "Cu 4.31 -4.32 -1.18", "Cu -0.35 3.64 -1.08", "Cu 6.78 1.57 -1.02", "Cu 5.40 -1.24 -1.16", "O 4.12 1.43 -2.84", "O 6.90 3.32 -1.53", "O 4.16 -5.95 -0.40", "O 1.07 -3.81 -2.83", "O -2.65 -2.00 -1.61", "Cu -2.45 -3.78 -1.19"]}}, "orbital_levels_from_the_vacuum_eV": {"about": "A thin slab's edges differ from a thick crystal's, and may be those of either face. An empty level within 1.2 eV of the vacuum is left out.", "r²SCAN+rVV10": {"clean_slab_over_the_whole_zone": {"highest_filled": -5.16, "lowest_empty": -4.29}, "free_adsorbate": {"highest_filled": -5.24, "lowest_empty": -2.22}, "with_the_adsorbate_on_the_mesh": {"highest_filled": -4.32, "lowest_empty": -3.5, "shares_of_those_on_the_adsorbate": [0.01, 0.13]}}, "HSE06": {"clean_slab_over_the_whole_zone": {"highest_filled": -5.8, "lowest_empty": -3.76}, "free_adsorbate": {"highest_filled": -5.78, "lowest_empty": -1.35}, "with_the_adsorbate_on_the_mesh": {"highest_filled": -4.94, "lowest_empty": -3.12, "shares_of_those_on_the_adsorbate": [0.01, 0.19]}}}, "runs_below": "They are those on the slab with its adsorbate, and any that ran out of memory. The references' had like inputs, and are left out with their warnings. The first steps were stopped after six on purpose, which the DFT code can call a failure.", "run_times": ["relaxations with a learned potential, and not DFT (111 atoms): 39 s on one shared H100.", "search for poses with the learned potential PET-MAD-S 1.6.0 and D3, 2 runs (111 atoms): 1,544 to 1,731 s each on 16 vCPUs (AMD EPYC).", "r²SCAN+rVV10 first steps from several poses in the DFT code, 4 runs (111 atoms): 343 to 929 s each on 8 vCPUs (AMD EPYC, Intel Xeon).", "r²SCAN+rVV10 relaxation, 2 runs (111 atoms): 789 to 1,406 s each on 8 vCPUs (Intel Xeon).", "r²SCAN+rVV10 single point (111 atoms): 818 s on 8 vCPUs (Intel Xeon).", "run in the DFT code that needed more memory, 2 runs: 436 to 1,155 s each on 8 vCPUs (AMD EPYC, Intel Xeon).", "r²SCAN+rVV10 single point (111 atoms): 530 s on 16 vCPUs (AMD EPYC).", "rev-vdW-DF2 and RPBE single points (111 atoms): 76 s on 8 vCPUs (AMD EPYC).", "HSE06 single point (111 atoms): 1,036 s on 8 vCPUs (Intel Xeon).", "ωB97M-V single point (111 atoms): 1,511 s on 16 vCPUs (AMD EPYC)."]}